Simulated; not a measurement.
{"formula": "Fr2LiAmI6", "space_group": "Fm-3m", "property": "relaxed structure and formation energy", "method": {"name": "r²SCAN+rVV10", "program": "dft", "known_error": "On compounds of Pa to Cm in our tests, with or without rVV10, it missed over 50 measured formation enthalpies by 0.07 to 0.08 eV per atom and 147 volumes by 2.2% on average."}, "notes": ["DFT took every step of the relaxation. No distortion of lower symmetry was looked for, except any that an order of spins or orbitals brings, so the crystal may be unstable against one.", "The values with spin–orbit coupling rest on a further run, with no atom moved and the spins started along c. All the others leave it out. With Pa to Cm we haven't tested the coupling's effect on the formation energy against measurement, and it can differ much between functionals and between programs.", "The hull is built from a list of measured and predicted phases of these elements, in the same method. Most of those were relaxed by a learned potential and then loosely by DFT, which in a few left the potential's cell as it was.", "The density takes Am's mass number as 243.", "Our list of phases has no other structure of this formula, so none was compared.", "Nearly all the compounds of Am and Fr from which the hull is built are copies of like elements' compounds, so a missing competing phase is likelier than usual.", "A partly filled 5f shell has several states in r²SCAN, and a calculation can end in one that is up to 0.1 eV per atom above the lowest, with another gap and another ranking of the magnetic orders. In our tests against measurement, r²SCAN bound trivalent americium too weakly, by about 0.8 eV for each Am atom, and tetravalent by 0.4. So it can make americium divalent where it really isn't.", "The moments on americium are the spins alone, without the orbital moment. In trivalent americium, the usual kind, the orbital moment cancels the spin, so americium may really have no moment.", "Francium and americium have no stable isotopes, so this crystal is radioactive.", "Its two gaps alone don't show whether spin–orbit coupling has inverted the bands.", "r²SCAN+rVV10 can choose the wrong magnetic order, or give one to a crystal that really has none."], "caution": "Some of these results are doubtful; see the notes after them.", "values": {"formation_energy_eV_per_atom": -1.54, "energy_above_hull_meV_per_atom": 0, "band_gap_eV": 0.13, "gap_is_direct": false, "least_direct_gap_eV": 0.2, "density_g_per_cm3": 5.61, "volume_Å3_per_atom": 43.16, "magnetic_order": "ferromagnetic", "kind_of_order_is_decided_in_this_method": false, "net_moment_μB_per_formula_unit": 6.0, "formation_energy_with_spin_orbit_eV_per_atom": -1.537, "band_gap_with_spin_orbit_eV": 0.12, "dimensions_of_bonding": 3, "is_polar": false, "nearest_neighbours_Å": {"Li–I": 2.94, "Am–I": 3.06, "Fr–I": 4.24}, "neighbours": {"Fr": "12 I at 4.24 Å [FrI₁₂ cuboctahedron]", "Li": "6 I at 2.94 Å [LiI₆ octahedron]", "Am": "6 I at 3.06 Å [AmI₆ octahedron]", "I": "1 Li at 2.94 Å, 1 Am at 3.06 Å and 4 Fr at 4.24 Å"}, "lowest_mixture_of_other_formulas": [{"formula": "Fr3AmI6", "space_group": "P4_2/m", "share_of_atoms": 0.667, "formation_energy_eV_per_atom": -1.62, "structure_is_by_analogy": true}, {"formula": "LiI", "space_group": "Fm-3m", "share_of_atoms": 0.2, "formation_energy_eV_per_atom": -1.365, "structure_is_from": "the Materials Project"}, {"formula": "AmI3", "space_group": "Cmcm", "share_of_atoms": 0.133, "formation_energy_eV_per_atom": -1.357, "structure_is_by_analogy": true}], "energy_above_that_mixture_meV_per_atom": -5}, "structure": {"cell": {"a": 11.996}, "sites": [["Fr", "8c", 0.25, 0.25, 0.25], ["Li", "4a", 0, 0, 0], ["Am", "4b", 0.5, 0.5, 0.5], ["I", "24e", 0.2448, 0, 0]], "relaxed_in": "r²SCAN+rVV10", "before_relaxation": {"source": "a guess, made by putting other elements into another crystal's structure, with its cell estimated from like compounds, by learned potentials and a fit to DFT's volumes", "space_group": "Fm-3m", "cell": {"a": 12.258}, "sites": [["Fr", "8c", 0.25, 0.25, 0.25], ["Li", "4a", 0, 0, 0], ["Am", "4b", 0.5, 0.5, 0.5], ["I", "24e", 0.2451, 0, 0]]}}, "notes_on_the_results": {"notes": ["Through its 6 I, Li shares corners with 6 Am. Through its 6 I, Am shares corners with 6 Li. That count leaves out Fr.", "The formation energy is relative to bcc Fr (a calculated form, as the solid has never been made), bcc Li, double hcp Am (antiferromagnetic in r²SCAN+rVV10, unlike the real metal) and solid I₂.", "The relaxed crystal is itself among the listed phases, one built by analogy with a form of Cs₂LiCeI₆.", "The magnetic order is undecided, since the lowest states are too close to rank with confidence.", "A distortion to a lower symmetry strains the crystal by up to 1.3% and shifts atoms by up to 0.01 Å, which is averaged out in the structure that is given.", "Both edges of the gap belong to the majority spin. The least direct gap within one spin lies at L. r²SCAN puts the filled 5f levels of americium too high and the empty ones too low, so the real gap may be much wider than r²SCAN's, as it was by 1.5 to 2 eV in our tests of three dioxides."]}, "run_times": {"relaxation_and_ground_state": ["r²SCAN+rVV10 single point, 9 runs (10 atoms, spin-polarised): from 39 s (4×4×4 k-mesh, light settings) to 1.9 min (3×3×3 k-mesh) on 4 vCPUs, summing to 7.8 min.", "r²SCAN+rVV10 single point, 5 runs (20 atoms, spin-polarised): from 39 s (25 k-points, light settings) to 6.2 min (63 k-points) on 16 vCPUs (Intel Xeon), summing to 9.6 min.", "r²SCAN+rVV10 relaxation, 6 runs (spin-polarised): from 60 s (10 atoms, 98 k-points, 2 steps) to 4.5 min (20 atoms, 36 k-points, 6 steps) on 16 vCPUs, summing to 13 min.", "r²SCAN+rVV10 single point with band energies, 3 runs (10 atoms, 98 k-points, spin-polarised): from 33 s (bands at 7 k-points) to 66 s (bands at 61 k-points) on 16 vCPUs (Intel Xeon), summing to 2.7 min.", "r²SCAN+rVV10 single point with band energies (10 atoms, 3×3×3 k-mesh, bands at 12 k-points, spin-polarised): 63 s on 4 vCPUs (AMD EPYC).", "r²SCAN+rVV10+SOC single point with band energies, 2 runs (10 atoms, 3×3×3 k-mesh): 5.0 min (bands at 12 k-points) and 11 min (with a search for the band edges over many further k-points) on 16 vCPUs.", "Together these used 12 vCPU-hours."]}}